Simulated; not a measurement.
{"formula": "Ba2Cu3AuAs4", "space_group": "P-4m2", "property": "relaxed structure and formation energy", "method": {"name": "r²SCAN", "program": "dft", "known_error": "On compounds other than oxides and halides in our tests, it missed measured formation enthalpies by 0.06 eV per atom and volumes by 1.6% on average. Its competing phases and elements may have used any of our builds. Put on one zero, their energies agreed within 0.13 meV per atom in nine of ten, but about one magnetic run in fifty ended in another state."}, "notes": ["A learned potential took the relaxation's first steps, and DFT finished it. No distortion of lower symmetry was looked for, except any that an order of spins or orbitals brings, so the crystal may be unstable against one.", "The values with spin–orbit coupling rest on a further run, with no atom moved. All the others leave it out.", "The hull is built from a list of measured and predicted phases of these elements, in the same method. Most of those were relaxed by a learned potential and then loosely by DFT, which in a few left the potential's cell as it was.", "In our tests the cohesive energies of 22 transition metals missed by 0.4 eV per atom on average, and a compound carries its elements' errors in proportion.", "The states at the Fermi level are averaged over about 0.1 eV.", "A label such as Cu1 counts that element's sites, in the structure's order.", "The formation energy is relative to bcc Ba, fcc Cu, fcc Au and black As (not its usual form).", "Our list of phases has no other structure of this formula, so none was compared."], "values": {"formation_energy_eV_per_atom": -0.598, "energy_above_hull_meV_per_atom": 54, "cohesive_energy_eV_per_atom": 3.66, "band_gap_eV": 0.0, "states_at_fermi_level_per_eV_per_atom": 0.39, "unenhanced_sommerfeld_coefficient_mJ_per_K2_per_mol_of_atoms": 0.91, "density_g_per_cm3": 7.71, "volume_Å3_per_atom": 20.72, "magnetic_order": "none", "formation_energy_with_spin_orbit_eV_per_atom": -0.6, "band_gap_with_spin_orbit_eV": 0.0, "states_at_fermi_level_with_spin_orbit_per_eV_per_atom": 0.39, "dimensions_of_bonding": 3, "is_polar": false, "nearest_neighbours_Å": {"Cu–As": 2.53, "Au–As": 2.65, "Ba–As": 3.39}, "neighbours": {"Ba": "8 As (4 at 3.39 and 4 at 3.40 Å), 6 Cu (2 at 3.42 and 4 at 3.47 Å) and 2 Au at 3.42 Å [1 more As at 3.97 Å]", "Cu1": "4 As at 2.65 Å, 4 Au at 3.18 Å and 4 Ba at 3.42 Å [CuAs₄ tetrahedron, angles 106 to 116°]", "Cu2": "5 As (4 at 2.53 and 1 at 2.57 Å) [distorted CuAs₅ square pyramid]", "Au": "4 As at 2.65 Å, 4 Cu at 3.18 Å and 4 Ba at 3.42 Å [AuAs₄ tetrahedron, angles 106 to 116°]", "As1 and As2": "4 Cu at 2.53 Å and 4 Ba at 3.40 Å", "As3": "3 Cu (1 at 2.57 and 2 at 2.65 Å), 2 Au at 2.65 Å and 4 Ba at 3.39 Å"}, "shortest_distances_of_other_pairs_Å": {"Cu–Cu": 3.92}, "lowest_mixture_of_other_formulas": [{"formula": "BaAuAs", "space_group": "P6_3/mmc", "share_of_atoms": 0.3, "formation_energy_eV_per_atom": -1.085, "structure_is_from": "the Materials Project"}, {"formula": "BaCu8As4", "space_group": "I4/m", "share_of_atoms": 0.271, "formation_energy_eV_per_atom": -0.274, "structure_is_from": "the Materials Project"}, {"formula": "Ba2Cu3As4", "space_group": "Ibam", "share_of_atoms": 0.225, "formation_energy_eV_per_atom": -0.692, "structure_is_by_analogy": true}, {"formula": "BaCu2As4", "space_group": "Fddd", "share_of_atoms": 0.204, "formation_energy_eV_per_atom": -0.471, "structure_is_by_analogy": true}], "energy_above_that_mixture_meV_per_atom": 54}, "structure": {"cell": {"a": 4.498, "c": 10.238}, "sites": [["Ba", "2g", 0, 0.5, 0.2511], ["Cu", "1a", 0, 0, 0], ["Cu", "2g", 0, 0.5, 0.6122], ["Au", "1b", 0.5, 0.5, 0], ["As", "1c", 0.5, 0.5, 0.5], ["As", "1d", 0, 0, 0.5], ["As", "2g", 0, 0.5, 0.8633]], "relaxed_in": "r²SCAN", "before_relaxation": {"source": "a calculated one from the Alexandria database", "space_group": "P-4m2", "cell": {"a": 4.545, "c": 10.309}, "sites": [["Ba", "2g", 0, 0.5, 0.2522], ["Cu", "1a", 0, 0, 0], ["Cu", "2g", 0, 0.5, 0.613], ["Au", "1b", 0.5, 0.5, 0], ["As", "1c", 0.5, 0.5, 0.5], ["As", "1d", 0, 0, 0.5], ["As", "2g", 0, 0.5, 0.8637]]}}, "notes_on_the_results": {"notes": ["Through its 8 As, Ba shares faces with 4 Ba and 5 Cu, edges with 4 Ba, 2 Cu and 2 Au, and corners with 4 Ba, 8 Cu and 4 Au. Through its 4 As, Cu1 shares edges with 4 Ba and 4 Au, and corners with 8 Ba and 8 Cu (Cu–As–Cu 116 to 122°). Through its 5 As, Cu2 shares faces with 5 Ba, edges with 4 Cu, and corners with 4 Ba, 6 Cu (Cu–As–Cu 122 to 126°) and 2 Au. Through its 4 As, Au shares edges with 4 Ba and 4 Cu, and corners with 8 Ba, 4 Cu and 4 Au (Au–As–Au 116°).", "No lower state came from starting with parallel spins."]}, "run_times": {"relaxation_and_ground_state": ["The learned potential PET-MAD, first guess at the structure, which DFT may not use (10 atoms): 11 s on 4 vCPUs (AMD EPYC).", "r²SCAN single point, 5 runs (10 atoms): from 13 s (75 k-points, spin-polarised) to 40 s (432 k-points) on 4 vCPUs, summing to 2.1 min.", "r²SCAN relaxation (10 atoms, 196 k-points, 5 steps): 12 s on 16 vCPUs (Intel Xeon).", "r²SCAN single point with band energies (10 atoms, 216 k-points, bands at 121 k-points): 15 s on 16 vCPUs (AMD EPYC).", "r²SCAN single point with density of states (10 atoms, 147 k-points, 1,176-point k-mesh for the density of states): 15 s on 16 vCPUs (AMD EPYC).", "r²SCAN+SOC single point with density of states (10 atoms, 147 k-points, 1,176-point k-mesh for the density of states): 72 s on 16 vCPUs (Intel Xeon).", "Together these used 40 vCPU-minutes."]}}